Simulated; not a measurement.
{"formula": "Ba11Nb6S28", "space_group": "P1", "property": "spin–orbit splittings at the band edges", "method": {"name": "r²SCAN with spin–orbit coupling", "program": "dft", "known_error": "In our tests on 11 semiconductors with no atom heavier than tellurium, r²SCAN's split-off energies were typically 5% under the measured ones (in Carrier and Wei, arXiv:cond-mat/0403409), while its gaps are usually too narrow, and its spin splittings have had only one test against measurement (Sakano et al., arXiv:1205.3005)."}, "notes": ["The bands, and so the gap, were made self-consistent with spin–orbit coupling, with no atom moved.", "Coordinates of k are in the reciprocal axes of the conventional cell."], "caution": "The crystal's structure or ground state is in some doubt; see the notes after the results.", "values": {"r²SCAN_gap_without_the_coupling_eV": 0.79, "r²SCAN_gap_with_the_coupling_eV": 0.78, "valence_top_at": "zone-boundary point k = (0, 0.5, −0.5)", "conduction_bottom_at": "Γ", "valence_spin_splitting_meV": 0, "valence_spin_splitting_coefficient_α_eV_Å": "under 0.05", "conduction_spin_splitting_meV": 0, "conduction_spin_splitting_coefficient_α_eV_Å": 0.07}, "structure": {"cell": {"a": 6.812, "b": 12.003, "c": 14.406, "alpha": 97.83, "beta": 100.73, "gamma": 90.82}, "sites": [["Ba", "1a", 0, 0, 0], ["Ba", "1a", 0.0969, 0.6539, 0.0177], ["Ba", "1a", 0.1412, 0.3847, 0.2222], ["Ba", "1a", 0.2425, 0.7427, 0.4054], ["Ba", "1a", 0.3408, 0.4448, 0.609], ["Ba", "1a", 0.418, 0.8092, 0.8014], ["Ba", "1a", 0.512, 0.2163, -0.0015], ["Ba", "1a", 0.6646, 0.8635, 0.2193], ["Ba", "1a", 0.7283, 0.2413, 0.4026], ["Ba", "1a", 0.8513, 0.9389, 0.6201], ["Ba", "1a", 0.9383, 0.3017, 0.7953], ["Nb", "1a", 0.1758, 0.047, 0.2643], ["Nb", "1a", 0.2649, 0.1038, 0.4984], ["Nb", "1a", 0.4151, 0.1164, 0.7305], ["Nb", "1a", 0.6663, 0.5441, 0.2847], ["Nb", "1a", 0.8167, 0.6101, 0.5193], ["Nb", "1a", 0.9018, 0.61, 0.7556], ["S", "1a", 0.1091, 0.6959, 0.6115], ["S", "1a", 0.0833, 0.1897, 0.6085], ["S", "1a", 0.1351, 0.8702, 0.1751], ["S", "1a", 0.1788, 0.3902, 0.0038], ["S", "1a", 0.1881, 0.0657, 0.8214], ["S", "1a", 0.2223, 0.5575, 0.8105], ["S", "1a", 0.2328, 0.2428, 0.3971], ["S", "1a", 0.3454, 0.9464, 0.6067], ["S", "1a", 0.345, 0.1362, 0.1724], ["S", "1a", 0.3941, 0.6281, 0.2104], ["S", "1a", 0.4528, 0.3074, 0.7922], ["S", "1a", 0.4641, 0.9961, 0.3825], ["S", "1a", 0.498, 0.4989, 0.4166], ["S", "1a", 0.5123, 0.9337, 0.0161], ["S", "1a", 0.5867, 0.1775, 0.5947], ["S", "1a", 0.6177, 0.687, 0.6362], ["S", "1a", 0.6391, 0.3682, 0.2031], ["S", "1a", 0.5671, 0.7596, 0.0046], ["S", "1a", 0.7369, 0.5426, 0.8579], ["S", "1a", 0.6951, 0.0545, 0.8178], ["S", "1a", 0.7344, 0.7481, 0.4193], ["S", "1a", 0.8348, 0.449, 0.6222], ["S", "1a", 0.8597, 0.1148, 0.2108], ["S", "1a", 0.9642, 0.2682, 0.0129], ["S", "1a", 0.9129, 0.6278, 0.2196], ["S", "1a", 0.9496, 0.8016, 0.831], ["S", "1a", 0.9826, 0.4918, 0.4129], ["S", "1a", 0.9939, 0.9854, 0.4049]], "relaxed_in": "r²SCAN+rVV10", "starting_structure": "a calculated one from the Materials Project"}, "ground_state": {"method": "r²SCAN+rVV10", "program": "dft", "energy_above_hull_meV_per_atom": 0, "magnetic_order": "none"}, "notes_on_the_results": {"notes": ["Without the coupling, neither edge is a threefold level that lies clear of the other bands, so no split-off energy is given.", "Spins at the valence edge: the band's two branches lie within 1 meV of each other. Near the zone-boundary point k = (0, 0.5, −0.5) they have no splitting that is linear in k, or one with a coefficient under 0.05 eV Å. The fit gives about 0.013, which is too small to be resolved here.", "Spins at the conduction edge: the band's two branches lie within 1 meV of each other. Near Γ they part by 2αk, with a linear coefficient α of 0.07 eV Å roughly along [3 1 0], under 0.05 roughly along [1 −1 0], and next to nothing at right angles to both. The spins turn the opposite way to k as k goes round the point, in Dresselhaus's pattern. Their component along any one axis makes up at most 75% of their squared length, with each direction of k weighted by its splitting squared. Rashba's pattern makes up 2% of the spins' squared length, with the same weights.", "The remaining notes are on the crystal's structure and ground state.", "The crystal's relaxation moved far from the starting structure.", "At its size, the gap in r²SCAN+rVV10 is typically 20 to 40% too narrow, by our tests, and can be under half the real one."]}, "run_times": {"this_property": ["r²SCAN single point, 2 runs (45 atoms): 18 s (12 k-points) and 54 s (48 k-points) on 16 vCPUs (Intel Xeon).", "r²SCAN single point with band energies, 2 runs (45 atoms, 24 k-points): 85 s (bands at 29 k-points) and 2.6 min (bands at 104 k-points) on 16 vCPUs (Intel Xeon).", "r²SCAN+SOC single point with band energies (45 atoms, 16 k-points, with a search for the band edges over many further k-points): 10 min on 16 vCPUs (Intel Xeon).", "Together these used 4.2 vCPU-hours."]}}